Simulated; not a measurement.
{"series": "WF5*, on the clean faces of conductors", "what_changes": "the face", "about": "These values are gathered from the members' own records, and the series may have further members that aren't given here. A pair of members is compared in the methods that have both. The methods disagree on it if two put it in opposite orders, each by more than any stated margin, and it's otherwise too close to tell if one is within that margin. Signs are counted likewise. A percentage is null where the mean size is within the margin. Agreement between methods doesn't show that they're right.", "quantities": [{"quantity": "the energy of WF5(g) → WF5*, in eV", "methods_and_checks": ["Plane-wave PAW DFT. rev-vdW-DF2 made the structures and vibrations, from starts that learned potentials proposed, and r²SCAN+rVV10, optB88-vdW and RPBE are single points on those structures. optB88-vdW is close kin to rev-vdW-DF2, so their agreement shows little, and RPBE has no dispersion, so it binds large fragments too weakly. A star marks what is adsorbed. Each fragment is alone in its cell on a clean face, where a film that grows is crowded and rough. Energies are electronic, with no zero-point energy unless they say so. Against 9 binding energies of H, O and small molecules on Ru, Rh and Ir, derived from measurements, the mean absolute error was 0.33 eV (29% of the mean size) in rev-vdW-DF2, 0.49 (43%) in r²SCAN+rVV10, 0.33 (29%) in optB88-vdW and 0.29 (25%) in RPBE. In rev-vdW-DF2, all of them were too strong. RPBE's error is mostly that of NH₃ and two alkanes, which it binds too weakly or not at all. In rev-vdW-DF2, 7 differences between them of over 0.2 eV (0.61 on average) were 25% off, and 100% had the right sign. So rev-vdW-DF2 missed our pass mark (0.2 eV and 25%, with differences under 50% off and 85% right in sign). Trends between faces are barely tested. No measured case had a halogen, a precursor or a large ligand, or was on Mo or a compound. In all 26 whole reactions that were checked against tabulated enthalpies (of metal halides, carbonyls and RuO₄), all four methods put the way from the gaseous precursor to the film too far uphill, by a mean 1.6 to 1.9 eV a molecule (47% to 57% of the mean size). Their spread doesn't show this error, and how it's shared among the steps is unknown."], "members": [{"member": "W(110)", "rev-vdW-DF2": -3.9, "r²SCAN+rVV10": -4.37, "optB88-vdW": -3.9, "RPBE": -2.46}, {"member": "tetragonal WSi₂(112)", "note": "In DFT 4 of its 5 starts didn't stay whole, and the lowest of those became WF4* + F*, so this minimum may be a high and short-lived one, whose energy is no guide to how strongly the face binds it.", "rev-vdW-DF2": -2.44, "r²SCAN+rVV10": -2.7, "optB88-vdW": -2.51, "RPBE": -1.4}], "agreement": {"margin": 0.05, "all methods but RPBE": {"on_each_member's_sign": {"agree": 2, "disagree": 0}, "on_each_pair's_order": {"agree": 1, "disagree": 0}}, "all methods": {"on_each_member's_sign": {"agree": 2, "disagree": 0}, "on_each_pair's_order": {"agree": 1, "disagree": 0}}, "r²SCAN+rVV10 against rev-vdW-DF2": {"on_each_member's_sign": {"agree": 2, "disagree": 0}, "on_each_pair's_order": {"agree": 1, "disagree": 0}, "mean_difference": -0.365, "mean_absolute_difference_as_percent_of_the_mean_size": 11.5, "mean_absolute_difference_in_changes_between_members_as_percent_of_their_mean_size": 14.4}, "optB88-vdW against rev-vdW-DF2": {"on_each_member's_sign": {"agree": 2, "disagree": 0}, "on_each_pair's_order": {"agree": 1, "disagree": 0}, "mean_difference": -0.035, "mean_absolute_difference_as_percent_of_the_mean_size": 1.1, "mean_absolute_difference_in_changes_between_members_as_percent_of_their_mean_size": 4.8}, "RPBE against rev-vdW-DF2": {"on_each_member's_sign": {"agree": 2, "disagree": 0}, "on_each_pair's_order": {"agree": 1, "disagree": 0}, "mean_difference": 1.24, "mean_absolute_difference_as_percent_of_the_mean_size": 39.1, "mean_absolute_difference_in_changes_between_members_as_percent_of_their_mean_size": 27.4}}}]}